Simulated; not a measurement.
{"material": "amorphous Hf₅₄Si₄₆ oxide", "family": "amorphous high-κ oxides", "design": {"base": "Hf", "second": "Si", "second_percent": 46, "third": null, "third_percent": 0, "fourth": null, "fourth_percent": 0, "nitrogen": 0}, "nominal_atomic_percent": {"Hf": 18.0, "O": 66.67, "Si": 15.33}, "method": "One cell of this glass, which learned potentials quenched from the melt and DFT then relaxed. One cell's values scatter about the glass's. Springs kept the hot anions from pairing. So fast a quench leaves more disorder than a real glass has, and the composition may really crystallise or unmix. VASP then calculated the cells in r²SCAN+rVV10 at one k-point, without spin. A cell counts as relaxed if no force is over 0.15 eV/Å. A learned potential proposes how the ions follow a strain or a field, and directions in which it slides are pinned. That can leave one cell's modulus a fifth too high. The moduli are Voigt's averages, an upper bound. Neighbours are counted within 1.32 times the cation's usual distance to its three nearest anions, and their means are over the cations. The mean bond length averages each kind of bond's median. The formation energy is from the elements' crystals and molecules, whose runs had their own cutoff and k-meshes, with no correction. The electrons' responses are plain r²SCAN's. The spectrum is of independent electrons on a finer mesh, with the empty bands raised by HSE06's shift. Tauc's line is fitted where α is 30,000 to 200,000 per cm, and no gap is given where it ends well below the cells' lowest transitions. The index is at 633 nm, from ε∞ in a finite field, with that spectrum's dispersion.", "check_against_measurements": {"summary": "Against measurements on dense films and bulk glasses of oxides and oxynitrides, this method's mean error, and its root-mean-square error in a change, were: density 1% low and 5% (45 cases); Young's modulus 18% low and 21% (29 cases); index 1% high and 3% (34 cases); dielectric constant κ 3% low and 37% (76 cases); Tauc gap 13% low and 23% (31 cases, and 1 with no value). Over amorphous materials of all sorts, they were 1% high and 2% for 50 bond lengths, and 1% high and 13% for 53 coordination numbers. No formation energy or thermal conductivity was compared.", "properties": {"density": {"bar": "met", "least_change_taken_as_resolved": "12%"}, "Young's modulus": {"bar": "missed, with an error in a change of 21% (23% among films), against a bar of 11% and 64% for predicting no change", "least_change_taken_as_resolved": "26%"}, "refractive index": {"bar": "missed, with an error in a change of 4.1% among films, against a bar of 3.5% and 19% for predicting no change", "least_change_taken_as_resolved": "7%"}, "dielectric constant κ": {"bar": "missed, with an error in a change of 37% (45% among films), against a bar of 15% and 90% for predicting no change", "least_change_taken_as_resolved": "57%"}, "Tauc gap": {"bar": "missed, with an error in a change of 23%, against a bar of 9% and 39% for predicting no change", "least_change_taken_as_resolved": "26%"}, "mean bond length": {"bar": "missed, with an error in a change of 2.7% among films, against a bar of 2% and 22% for predicting no change", "least_change_taken_as_resolved": "4%"}, "mean coordination number": {"bar": "missed, with an error in a change of 13% (15% among films), against a bar of 10% and 69% for predicting no change", "least_change_taken_as_resolved": "17%"}}}, "atoms_in_the_cell": {"Hf": 18, "O": 66, "Si": 15}, "density_g_per_cm3": 5.756, "youngs_modulus_gpa": 91.137, "mean_coordination": 5.121, "mean_bond_length_angstrom": 1.922, "formation_energy_ev_per_atom": -3.319, "bulk_modulus_gpa": 59.135, "shear_modulus_gpa": 36.656, "failures": [], "structure_from_the_learned_potential": {"cubic_cell_side_angstrom": 11.093, "positions_angstrom": {"Hf": [[1.827, 0.614, 5.117], [5.603, 10.74, 5.149], [6.956, 10.016, 11.013], [3.62, 5.41, 4.042], [1.052, 7.26, 3.206], [10.558, 9.951, 4.275], [0.435, 4.372, 4.307], [3.07, 8.723, 5.353], [6.849, 6.588, 8.56], [8.337, 0.839, 8.166], [8.659, 4.206, 9.771], [1.455, 4.071, 10.558], [1.056, 6.285, 7.098], [10.848, 10.222, 9.816], [8.939, 4.241, 2.499], [0.078, 1.376, 1.875], [9.331, 6.821, 4.48], [0.168, 2.414, 8.056]], "O": [[4.873, 6.196, 8.253], [8.101, 6.209, 2.821], [1.664, 1.81, 6.83], [7.262, 3.392, 5.863], [3.787, 0.761, 8.118], [3.693, 10.672, 4.606], [10.84, 0.114, 0.424], [1.542, 10.774, 9.113], [5.46, 1.618, 4.851], [10.587, 7.37, 7.642], [2.154, 2.698, 9.156], [5.157, 6.077, 5.096], [0.508, 8.386, 10.082], [5.908, 5.751, 1.452], [9.505, 2.675, 6.979], [7.519, 7.145, 5.226], [5.247, 8.681, 5.536], [1.092, 2.78, 0.871], [10.426, 5.583, 3.043], [3.636, 7.395, 10.238], [4.899, 2.69, 9.252], [3.865, 4.78, 10.331], [1.893, 2.733, 4.674], [0.721, 4.072, 6.734], [7.148, 11.018, 9.383], [1.764, 5.272, 3.095], [9.388, 4.715, 5.198], [2.174, 5.624, 8.71], [8.376, 6.464, 10.012], [6.555, 4.765, 9.769], [4.408, 4.087, 2.842], [5.57, 3.283, 0.612], [6.946, 10.358, 3.805], [4.967, 9.705, 0.044], [10.803, 3.872, 9.451], [10.231, 1.011, 8.948], [5.968, 7.741, 3.191], [9.592, 8.717, 5.66], [7.971, 7.909, 7.635], [7.446, 7.924, 0.985], [1.09, 5.871, 0.055], [2.4, 10.25, 6.661], [7.261, 0.73, 6.326], [1.071, 0.393, 3.228], [8.009, 2.499, 9.184], [8.323, 4.993, 7.72], [7.895, 1.653, 3.86], [8.871, 9.17, 10.545], [1.368, 8.014, 1.462], [9.501, 11.069, 2.927], [0.282, 6.383, 5.155], [9.609, 9.931, 8.043], [10.084, 7.151, 0.71], [3.633, 3.241, 7.045], [3.877, 9.399, 8.672], [11.085, 0.153, 5.642], [2.52, 4.923, 5.604], [3.067, 7.355, 3.825], [10.235, 8.156, 3.287], [7.038, 3.76, 2.762], [1.304, 9.069, 4.381], [2.458, 7.539, 6.754], [6.129, 8.174, 9.615], [10.433, 2.963, 3.133], [7.378, 0.19, 1.408], [9.002, 3.989, 0.606]], "Si": [[6.012, 7.389, 4.804], [3.631, 6.077, 9.276], [2.226, 3.369, 6.208], [5.278, 3.885, 10.246], [0.556, 7.382, 0.227], [5.73, 4.171, 1.959], [2.828, 10.541, 8.204], [6.819, 6.903, 2.116], [4.589, 8.684, 9.942], [8.644, 3.993, 6.474], [8.768, 7.639, 11.064], [9.436, 8.489, 7.3], [7.894, 0.282, 2.935], [6.991, 1.97, 5.187], [3.587, 2.327, 8.393]]}}, "structure_relaxed_by_dft": {"cubic_cell_side_angstrom": 11.06, "positions_angstrom": {"Hf": [[1.836, 0.609, 5.096], [5.597, 10.713, 5.168], [6.915, 9.987, 10.966], [3.601, 5.373, 4.045], [1.056, 7.228, 3.193], [10.542, 9.929, 4.236], [0.426, 4.342, 4.303], [3.063, 8.691, 5.33], [6.824, 6.566, 8.524], [8.298, 0.86, 8.137], [8.665, 4.212, 9.741], [1.474, 4.061, 10.514], [1.059, 6.261, 7.069], [10.793, 10.205, 9.779], [8.924, 4.244, 2.502], [0.087, 1.378, 1.872], [9.31, 6.812, 4.479], [0.174, 2.386, 8.035]], "O": [[4.852, 6.17, 8.221], [8.086, 6.199, 2.818], [1.676, 1.803, 6.804], [7.213, 3.401, 5.851], [3.796, 0.74, 8.066], [3.684, 10.63, 4.618], [10.777, 0.137, 0.415], [1.524, 10.785, 9.076], [5.421, 1.615, 4.797], [10.539, 7.346, 7.598], [2.165, 2.674, 9.125], [5.141, 6.042, 5.094], [0.516, 8.371, 10.026], [5.881, 5.728, 1.451], [9.468, 2.652, 6.95], [7.498, 7.091, 5.246], [5.238, 8.653, 5.536], [1.116, 2.767, 0.861], [10.41, 5.576, 3.035], [3.617, 7.349, 10.229], [4.91, 2.669, 9.218], [3.856, 4.745, 10.301], [1.908, 2.735, 4.649], [0.698, 4.045, 6.712], [7.102, 10.989, 9.333], [1.763, 5.24, 3.099], [9.36, 4.69, 5.166], [2.157, 5.578, 8.688], [8.362, 6.45, 9.975], [6.547, 4.762, 9.746], [4.385, 4.047, 2.843], [5.558, 3.257, 0.616], [6.946, 10.325, 3.819], [4.932, 9.678, 0.061], [10.782, 3.855, 9.413], [10.175, 1.017, 8.942], [5.957, 7.722, 3.198], [9.551, 8.711, 5.629], [7.929, 7.913, 7.617], [7.418, 7.902, 0.977], [1.088, 5.855, 0.051], [2.371, 10.202, 6.639], [7.203, 0.747, 6.305], [1.06, 0.363, 3.217], [7.978, 2.514, 9.158], [8.315, 4.988, 7.693], [7.876, 1.661, 3.848], [8.843, 9.16, 10.504], [1.39, 7.998, 1.45], [9.476, 11.057, 2.9], [0.285, 6.362, 5.137], [9.577, 9.92, 8.01], [10.067, 7.154, 0.715], [3.639, 3.235, 7.017], [3.841, 9.351, 8.659], [11.059, 0.15, 5.631], [2.492, 4.932, 5.623], [3.071, 7.315, 3.818], [10.206, 8.135, 3.27], [7.022, 3.76, 2.776], [1.306, 9.031, 4.367], [2.458, 7.518, 6.752], [6.106, 8.15, 9.599], [10.409, 2.948, 3.12], [7.337, 0.197, 1.4], [8.991, 3.986, 0.609]], "Si": [[5.998, 7.357, 4.81], [3.613, 6.045, 9.248], [2.221, 3.36, 6.197], [5.283, 3.863, 10.216], [0.572, 7.373, 0.214], [5.71, 4.146, 1.964], [2.809, 10.501, 8.175], [6.796, 6.883, 2.112], [4.561, 8.647, 9.931], [8.615, 3.977, 6.449], [8.748, 7.628, 11.028], [9.396, 8.478, 7.268], [7.866, 0.288, 2.923], [6.944, 1.99, 5.153], [3.596, 2.307, 8.36]]}}, "run_times": ["melt and quench on the learned potential PET-MAD-S 1.6 (with VASP's single points, to correct its pressure), 4 runs (99 atoms): 6,362 to 6,954 s each on 4 vCPUs (AMD EPYC).", "r²SCAN+rVV10 relaxation in VASP, 6 runs (99 to 102 atoms): 349 to 802 s each on 16 vCPUs (AMD EPYC, Intel Xeon).", "r²SCAN response to a field in VASP, 4 runs (99 to 102 atoms): 686 to 1,959 s each on 16 vCPUs (AMD EPYC, Intel Xeon).", "r²SCAN+rVV10 force constants in VASP, 4 runs (99 to 102 atoms): 441 to 911 s each on 16 vCPUs (AMD EPYC, Intel Xeon).", "r²SCAN+rVV10 elastic constants in VASP, 6 runs (99 to 102 atoms): 809 to 1,372 s each on 16 vCPUs (AMD EPYC, Intel Xeon).", "HSE06 levels in VASP, 4 runs (99 to 102 atoms): 198 to 257 s each on 16 vCPUs (AMD EPYC, Intel Xeon).", "r²SCAN optical spectrum in VASP, 4 runs (99 to 102 atoms): 440 to 832 s each on 16 vCPUs (AMD EPYC, Intel Xeon).", "melt and quench on the learned potential PET-MAD-S 1.6, 2 runs (102 atoms): 4,410 to 4,995 s each on 4 vCPUs (AMD EPYC, Intel Xeon)."]}